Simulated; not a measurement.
{"formula": "LaYRhIr", "space_group": "F-43m", "property": "optical response and colour of a metal", "method": {"name": "r²SCAN", "program": "dft", "known_error": "In our tests on 21 metals, its reflectance near 633 nm missed the measured one by 4 percentage points in the median, but by 19 to 28 in copper, TiN and AuAl₂, and in an earlier test by 38 in VN."}, "notes": ["The spectrum is that of independent particles, without local fields or spin–orbit coupling. The free electrons' damping isn't calculated, but taken as 0.1 eV. The transitions between bands are smeared by 0.1 eV, and their lifetimes, which would smooth peaks and dips, are left out.", "A reflectance is a flat surface's at normal incidence, and the colour is that of its mirror reflection in daylight. They and ε are means over polarisations. The film is free-standing and has that mean ε, and the sunlight is AM1.5G. The sphere is far smaller than the wavelength, and a value for a range is a mean over photon energy.", "r²SCAN misplaces the f levels of La, so the transitions from or to them are unreliable.", "The lowest plasmon is taken as the first energy at which ε₁ rises through zero with an ε₂ under 2, or under 5 if that zero is sharp. The strongest peak of energy loss can lie far higher. Over 8 eV ε₁ often grazes zero, so the plasmon can be many eV wide, and another zero could have counted. Its energy hasn't been tested against measurement."], "values": {"unscreened_plasma_energy_of_free_electrons_eV": 3.7, "lowest_plasmon_eV": 11.4, "interband_onset_eV": null, "reflectance_percent": {"450 nm": 44, "550 nm": 48, "633 nm": 52, "650 nm": 53}, "permittivity_at_633_nm": {"ε1": -1.6, "ε2": 15}, "interband_ε2": {"0.5 eV": 91, "0.75 eV": 55, "1 eV": 38, "1.25 eV": 27, "1.5 eV": 20, "2 eV": 15, "3 eV": 12, "5 eV": 8.5}, "plasmonic_quality_−ε1/ε2_at_633_nm": 0.1, "colour_CIELAB": {"L*": 75, "a*": 1, "b*": 4, "C*": 4}, "sunlight_absorbed_by_an_opaque_piece_percent": 42, "daylight_through_a_10_nm_film_percent": 30, "absorption_of_a_small_sphere_in_water_um2_per_um3": {"400 to 700 nm": 17, "700 to 1350 nm": 5.8}, "mean_interband_ε2_from_800_to_2500_nm": 42}, "structure": {"cell": {"a": 7.004}, "sites": [["La", "4a", 0, 0, 0], ["Y", "4b", 0.5, 0.5, 0.5], ["Rh", "4c", 0.25, 0.25, 0.25], ["Ir", "4d", 0.75, 0.75, 0.75]], "relaxed_in": "r²SCAN", "starting_structure": "a calculated one from the Alexandria database"}, "ground_state": {"method": "r²SCAN", "program": "dft", "energy_above_hull_meV_per_atom": 113, "magnetic_order": "none"}, "notes_on_the_results": {"notes": ["The mean ε₁ first rises through zero at 2.21 eV, but with an ε₂ of 15 that is too damped to count as a plasmon. The lowest zero that is sharp, or has little loss, is the plasmon at 11.40 eV.", "Up to 8 eV, the mean ε₂ of the transitions between bands has a local peak of 15 at 3.9 eV. It is already over 1 at 0.3 eV, the lowest energy that is looked at, so no onset is given. A clear window, in which it stays under 1 just above the plasmon, is looked for only where the plasmon lies under 5 eV.", "The absorption of a small sphere of it in water has no strong, clear peak between 0.5 and 5 eV, but rises to 61 μm² per μm³ by 5 eV. The sphere's plasmon needs ε₁ near −3.5 and a small ε₂."]}, "run_times": {"this_property": ["r²SCAN single point with independent-particle optics (4 atoms, 9×9×9 k-mesh, 83 bands, k·p interpolation between the k-points): 56 s on 4 vCPUs (AMD EPYC)."]}}